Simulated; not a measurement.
{"formula": "C32H34N4O2", "space_group": "P-1", "property": "refractive index and optical absorption", "method": {"name": "r²SCAN+rVV10 by independent particles, moved to HSE06's gap, without excitons, local fields, phonons or spin–orbit coupling", "program": "dft", "known_error": "We have no test on magnets, and in our tests on 54 other crystals with direct gaps over 1.2 eV, it missed the refractive index measured below the gap by 3% on average."}, "notes": ["The onsets rest on HSE06's gap, which is too narrow in such crystals, and leave out excitons, which lower a real edge and so take back much of that error, or reverse it. In our two tests, that gap lay 0.3 and 0.4 eV above the measured edge of absorption.", "Coordinates of k are in the reciprocal axes of the conventional cell.", "The remaining notes are on the crystal's structure and ground state.", "r²SCAN+rVV10 can choose the wrong magnetic order, or give one to a crystal that really has none."], "caution": "Some of these results are doubtful; see the notes after them.", "values": {"refractive_index_at_long_wavelengths": 1.94, "electronic_permittivity": 3.78, "refractive_index_at_589_nm": 2.2, "refractive_index_at_589_nm_by_polarisation": {"at 46° from c": 1.52, "at 20° from b": 1.73, "at 40° from a": 3.03}, "birefringence_at_long_wavelengths": 0.949, "birefringence_at_589_nm": 1.509, "abbe_number": null, "onset_of_direct_absorption_at_1_per_μm_eV": 1.97, "onset_above_band_gap_eV": 0.04, "onset_of_direct_absorption_at_10_per_μm_eV": 2.62, "direct_absorption_at_589_nm_per_μm": 0, "efficiency_of_an_ideal_solar_cell_0.5_μm_thick_by_direct_absorption_percent": 9.8}, "structure": {"cell": {"a": 5.807, "b": 6.275, "c": 18.365, "alpha": 89.87, "beta": 90.29, "gamma": 80.27}, "sites": [["C", "2i", 0.0093, 0.4594, 0.364], ["C", "2i", 0.01, 0.1743, 0.5917], ["C", "2i", 0.0355, 0.6992, 0.1026], ["C", "2i", 0.0931, 0.6577, 0.3623], ["C", "2i", 0.1732, 0.5679, 0.5914], ["C", "2i", 0.1941, 0.2016, 0.5473], ["C", "2i", 0.2295, 0.2323, 0.8982], ["C", "2i", 0.2667, 0.6916, 0.3124], ["C", "2i", 0.2781, 0.3982, 0.5467], ["C", "2i", 0.3255, 0.2562, 0.9749], ["C", "2i", 0.3035, 0.897, 0.7423], ["C", "2i", 0.3459, 0.351, 0.8428], ["C", "2i", 0.3288, 0.1579, 0.1818], ["C", "2i", 0.4032, 0.7237, 0.2652], ["C", "2i", 0.4355, 0.9855, 0.8043], ["C", "2i", 0.4585, 0.2205, 0.7917], ["H", "2i", 0.0549, 0.9777, 0.4075], ["H", "2i", 0.0894, 0.3297, 0.3289], ["H", "2i", 0.0779, 0.5292, 0.0875], ["H", "2i", 0.107, 0.7193, 0.1567], ["H", "2i", 0.1138, 0.7955, 0.0631], ["H", "2i", 0.1324, 0.9971, 0.7343], ["H", "2i", 0.2345, 0.1684, 0.0137], ["H", "2i", 0.2408, 0.7183, 0.5906], ["H", "2i", 0.2232, 0.1663, 0.231], ["H", "2i", 0.2948, 0.4272, 0.9894], ["H", "2i", 0.2778, 0.0713, 0.5128], ["H", "2i", 0.2322, 0.0948, 0.138], ["H", "2i", 0.2813, 0.7311, 0.7536], ["H", "2i", 0.3362, 0.5242, 0.8474], ["H", "2i", 0.3537, 0.3213, 0.1677], ["H", "2i", 0.4032, 0.8981, 0.6921], ["H", "2i", 0.5125, 0.196, 0.9784], ["O", "2i", 0.2216, 0.8482, 0.9013], ["N", "2i", 0.294, 0.0073, 0.8717], ["N", "2i", 0.4661, 0.4094, 0.5005]], "relaxed_in": "r²SCAN+rVV10", "starting_structure": "a measured one from the Crystallography Open Database"}, "ground_state": {"method": "r²SCAN+rVV10", "program": "dft", "energy_above_hull_meV_per_atom": 281, "magnetic_order": "antiferromagnetic", "kind_of_order_is_decided_in_this_method": false}, "notes_on_the_results": {"notes": ["Every transition is moved up by 1.06 eV, which makes the least direct gap 1.97 eV, as in HSE06. The band gap in HSE06 is 1.93 eV, and without phonons nothing is absorbed between the two.", "The transition across r²SCAN+rVV10's least direct gap, at the zone-boundary point k = (0, 0, 0.5), is forbidden or nearly so: its Kane energy 2|p|²/m is under 0.01 eV. The first transition at that point whose mean Kane energy is 1 eV or more lies 0.68 eV higher.", "Some polarisation reaches 1 per μm at 1.97 eV, but from 2.06 to 2.58 eV none does, and only at 4.10 eV do they all. The first polarisation lies at 44° from c and the last at 45° from a, 5° apart. In between, the strongest absorption falls back to 0.00 per μm, at 2.19 eV.", "Up to 9 eV, the mean ε₂, smoothed by 0.1 eV, has 5 peaks, of which the lowest in energy and the most prominent are 6.9 at 3.0 eV, 3.0 at 4.8 eV, 1.8 at 6.4 eV and 2.7 at 8.1 eV.", "The mean index rises by 0.8345 from 656 to 486 nm, for an Abbe number of 1.4, which doesn't count, since the crystal absorbs at or near those wavelengths.", "Sunlight (AM1.5G) offers 16.3 mA/cm² above the band gap of 1.93 eV, of which a film 500 nm thick on a mirror, with no reflection at its front, absorbs 6.6. With only the radiative loss of a perfect absorber with that gap, a film's efficiency would be 9.8%. That is as uncertain as the absorption near the edge.", "The shift exceeds the gap that it corrects, so the strength of the absorption near the edge is uncertain. Where that absorption is strong, the index is uncertain too, even at long wavelengths. In a magnet one shift for all transitions is crude, and those within an ion's own shell, which colour many such crystals, are missing. Local fields, which are strong in a molecule or a molecular ion, would lower the index most along its bonds, and can halve the birefringence, though they hardly changed a carbonate's.", "A weaker band lies below the main absorption, and the onset at 1 per μm may be either's.", "The remaining notes are on the crystal's structure and ground state.", "Its volume ends 6% smaller than in the measured structure from which it began. The calculation leaves out thermal and zero-point expansion.", "The magnetic order is undecided, since the lowest states are too close to rank with confidence.", "Where a spin is spread over several atoms, as here, the gap in r²SCAN+rVV10 was typically about half of HSE06's in our tests."]}, "run_times": {"this_property": ["HSE06 single point with band energies (72 atoms, 12 k-points, bands at 6 k-points, spin-polarised): 59 s on 32 vCPUs (AMD EPYC).", "r²SCAN+rVV10 single point with independent-particle optics (72 atoms, 60 k-points, 30-point k-mesh for the optics, 263 bands, k·p interpolation between the k-points, spin-polarised): 3.2 min on 16 vCPUs (AMD EPYC).", "r²SCAN+rVV10 single point with independent-particle optics (72 atoms, 60 k-points, 1 k-point for the optics, 85 empty bands, spin-polarised): 3.3 min on 16 vCPUs (AMD EPYC).", "Together these used 2.3 vCPU-hours."]}}